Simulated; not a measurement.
{"material": "Ta₂AlC on CdTe(001)", "family": "metallic compounds on III–V and II–VI semiconductors", "design": {"semiconductor": "CdTe", "face": "(001)", "contact": "Ta2AlC"}, "name": "Ta₂AlC on CdTe(001)", "semiconductor": "CdTe", "semiconductor_face": "(001)", "contact": "Ta2AlC", "contact_structure": "MAX phase", "contact_space_group": "P6_3/mmc", "spin": "none, so any magnetic order is left out", "terminating_element": null, "segregated_element": null, "method": "Periodic cells of alternating semiconductor and contact, each with two interfaces and its own orientation of the contact, which takes the strain. The learned potential PET-MAD chose each cell's endings and arrangement. Our DFT code then relaxed all but the semiconductor's middle in r²SCAN (PAW, 480 eV). A barrier joins r²SCAN's Fermi level to the bulk's HSE06 band edges through the electrostatic potential in that middle, with spin–orbit coupling in the valence edge. It and the interface energy are means of the cell's two interfaces. The interface energy is against the bulk semiconductor and the strained contact, whose strain energy is the learned potential's, at the chemical potentials given, which are in the middle of any range that is left free, and against the pure element for any added atoms. That with no reservoir has each cell at the potentials that favour it least, of those that the two crystals allow. A relaxation has settled once its forces are under 0.12 eV/Å and the next step promises under 0.03 eV, or once they are under 0.35 eV/Å and two steps have gained under 0.03 eV.", "check_against_measurements": {"summary": "This method failed its comparison with measurements on such contacts. Against 47 published barriers of cleanly laid contacts on III–V crystals, nearly all pure metals and two on an antimony-covered face, it was 0.30 eV off (root mean square), and 0.19 eV too low on average. The difference between two contacts on one crystal was 0.22 eV off, which is worse than the 0.17 eV of predicting none, though the difference between two semiconductors under one metal did beat that. These compounds, the ordered alloys and interface energies are unchecked. So these values are this method's, and aren't known to be a real contact's.", "properties": {}}, "notes": ["with one cell, the barrier is that of the arrangement found, and another search could give a different one", "every interface is clean and at 0 K; the search lets the outer 3 to 4 Å of each crystal mix, which for a reactive metal can take up most or all of the contact, as that may be only 11 Å thick", "the search is short and can miss the lowest arrangement, and the barriers have no image lowering or band bending", "the k-mesh is shifted to leave out the zone's centre, so states at a band's very edge aren't sampled; a negative barrier means that the Fermi level lies in the band, and its size is rough", "VASP supplied the band edges' small steps from the k-mesh to the true extrema, and the spin–orbit shift", "the comparison with measurements above has no II–VI crystal; in a separate one, electron barriers on ZnS, ZnTe and CdTe were nearly 0.4 eV too low"], "caution": "Some of these results are doubtful; see the notes after them.", "electron_barrier_eV": 0.51, "hole_barrier_eV": 0.73, "hse06_band_gap_eV": 1.24, "interface_energy_J_per_m2": 0.53, "interface_energy_with_no_reservoir_J_per_m2": 1.61, "values_are": "means over the cells", "cells_without_a_result": 0, "barrier_standard_error_eV": 0.14, "barrier_standard_error_is": "from the 0.14 eV by which such a contact's cells usually scatter", "chemical_potentials_against_the_elements_eV": {"Cd": -0.57, "Te": -0.57, "Ta": -0.41, "Al": -0.83, "C": -0.83}, "cells": [{"contact_face": "(0001)", "contact_strains_percent": [6.6, 2.6], "area_angstrom2": 107.6, "formula": "C36Al24Cd34Ta72Te42", "electron_barrier_eV": 0.51, "hole_barrier_eV": 0.73, "interface_energy_J_per_m2": 0.53, "depth_of_the_deepest_atom_whose_bonding_differs_from_the_bulks_angstrom": 3.4, "k_mesh": [4, 2, 1], "largest_force_eV_per_angstrom": 0.037, "relaxation_settled": true, "thickest_mixed_layer_angstrom": 0.0, "contact_atoms": 132, "contact_atoms_over_3.6_angstrom_from_the_semiconductors": 103, "structure_from_the_learned_potential": {"lattice_angstrom": [[4.639, 4.639, 0.0], [-13.917, 9.278, 0.0], [1.536, -3.358, 42.584]], "species": ["Ta", "Ta", "Ta", "Ta", "Ta", "Ta", "Ta", "Ta", "Ta", "Ta", "Ta", "Ta", "C", "C", "C", "C", "C", "C", "C", "C", "C", "C", "C", "C", "Ta", "Ta", "Ta", "Ta", "Ta", "Ta", "Ta", "Ta", "Ta", "Ta", "Ta", "Ta", "Te", "Te", "Te", "Te", "Te", "Te", "Cd", "Cd", "Cd", "Cd", "Cd", "Te", "Te", "Te", "Te", "Te", "Cd", "Cd", "Cd", "Cd", "Cd", "Te", "Te", "Te", "Te", "Te", "Cd", "Cd", "Cd", "Cd", "Cd", "Te", "Te", "Te", "Te", "Te", "Cd", "Cd", "Cd", "Cd", "Cd", "Te", "Te", "Te", "Te", "Te", "Cd", "Cd", "Cd", "Cd", "Cd", "Te", "Te", "Te", "Te", "Te", "Cd", "Cd", "Cd", "Cd", "Cd", "Te", "Te", "Te", "Te", "Te", "Cd", "Cd", "Cd", "Cd", "Te", "Te", "Te", "Te", "Te", "Te", "Ta", "Ta", "Ta", "Ta", "Ta", "Ta", "Ta", "Ta", "Ta", "Ta", "Ta", "Ta", "C", "C", "C", "C", "C", "C", "C", "C", "C", "C", "C", "C", "Ta", "Ta", "Ta", "Ta", "Ta", "Ta", "Ta", "Ta", "Ta", "Ta", "Ta", "Ta", "Al", "Al", "Al", "Al", "Al", "Al", "Al", "Al", "Al", "Al", "Al", "Al", "Ta", "Ta", "Ta", "Ta", "Ta", "Ta", "Ta", "Ta", "Ta", "Ta", "Ta", "Ta", "C", "C", "C", "C", "C", "C", "C", "C", "C", "C", "C", "C", "Ta", "Ta", "Ta", "Ta", "Ta", "Ta", "Ta", "Ta", "Ta", "Ta", "Ta", "Ta", "Al", "Al", "Al", "Al", "Al", "Al", "Al", "Al", "Al", "Al", "Al", "Al"], "cartesian_positions_angstrom": [[-11.302, 7.989, -15.864], [-8.977, 10.313, -15.85], [1.81, 1.856, -15.8], [4.113, 4.174, -15.792], [-5.861, 9.5, -15.709], [-1.317, 2.605, -15.658], [-8.188, 7.178, -15.681], [1.023, 4.945, -15.65], [-4.394, 3.359, -15.565], [-2.827, 8.766, -15.568], [-5.13, 6.45, -15.568], [-2.066, 5.696, -15.551], [-10.774, 9.796, -14.759], [-8.488, 12.151, -14.7], [0.045, 1.284, -14.603], [-5.427, 11.341, -14.589], [2.374, 3.625, -14.56], [-7.705, 9.051, -14.571], [1.569, 6.664, -14.43], [-0.761, 4.365, -14.411], [-3.839, 5.151, -14.355], [-6.946, 5.925, -14.384], [-4.638, 8.278, -14.381], [-1.535, 7.48, -14.336], [-7.242, 10.87, -13.49], [-9.555, 8.536, -13.494], [-12.503, 9.278, -13.509], [0.6, 3.053, -13.423], [-10.243, 11.532, -13.485], [2.97, 5.358, -13.324], [-2.559, 3.797, -13.25], [-6.486, 7.795, -13.28], [-5.659, 4.651, -13.216], [-0.215, 6.128, -13.209], [-4.176, 10.131, -13.24], [-3.35, 6.987, -13.183], [-9.387, 13.119, -11.395], [-10.742, 9.778, -11.312], [1.23, 4.673, -11.217], [-6.293, 9.802, -11.174], [-2.115, 5.517, -11.09], [-2.808, 8.932, -11.079], [-0.956, 2.41, -10.929], [-8.585, 7.438, -10.88], [-5.193, 6.692, -10.787], [-4.374, 3.278, -10.754], [-9.246, 13.761, -8.242], [-0.111, 2.51, -8.197], [0.001, 6.691, -8.263], [-9.15, 7.35, -8.188], [-4.667, 6.367, -8.139], [-9.184, 11.11, -8.077], [-6.798, 11.553, -6.581], [-2.32, 7.04, -6.687], [-6.901, 6.959, -6.596], [2.456, 2.32, -6.492], [-2.509, 2.385, -6.539], [-11.598, 9.278, -4.92], [-2.32, 9.278, -4.92], [-6.959, 9.278, -4.92], [2.32, 4.639, -4.92], [-2.32, 4.639, -4.92], [-4.639, 9.278, -3.28], [0.0, 4.639, -3.28], [-4.639, 4.639, -3.28], [-9.278, 9.278, -3.28], [0.0, 0.0, -3.28], [-9.278, 6.959, -1.64], [0.0, 6.959, -1.64], [-4.639, 6.959, -1.64], [-9.278, 11.598, -1.64], [0.0, 2.32, -1.64], [-2.32, 6.959, 0.0], [2.32, 2.32, 0.0], [-2.32, 2.32, 0.0], [-6.959, 6.959, 0.0], [-6.959, 11.598, 0.0], [-2.32, 9.278, 1.64], [2.32, 4.639, 1.64], [-2.32, 4.639, 1.64], [-6.959, 9.278, 1.64], [-11.598, 9.278, 1.64], [0.0, 4.639, 3.28], [-9.278, 9.278, 3.28], [0.0, 0.0, 3.28], [-4.639, 4.639, 3.28], [-4.639, 9.278, 3.28], [0.0, 6.959, 4.92], [-9.278, 11.598, 4.92], [0.0, 2.32, 4.92], [-4.639, 6.959, 4.92], [-9.278, 6.959, 4.92], [2.312, 2.321, 6.518], [-6.909, 6.758, 6.612], [-6.946, 11.377, 6.506], [-2.354, 2.298, 6.539], [-2.371, 7.31, 6.602], [2.682, 4.605, 8.114], [-6.934, 4.7, 8.415], [-6.576, 9.201, 8.215], [-11.859, 9.174, 8.229], [-2.6, 4.7, 8.265], [-9.192, 9.09, 8.412], [0.055, 4.62, 8.63], [-3.19, 4.871, 11.047], [-11.803, 9.002, 11.072], [-1.017, 7.295, 11.31], [-9.324, 6.54, 11.3], [-9.297, 11.262, 11.304], [-5.542, 7.372, 11.374], [-2.176, 1.708, 11.382], [1.11, 2.985, 11.4], [-3.616, 3.074, 13.447], [-11.32, 10.846, 13.407], [-5.103, 9.296, 13.462], [-7.459, 6.944, 13.467], [-1.328, 5.47, 13.544], [-8.959, 13.121, 13.494], [1.794, 4.683, 13.52], [-0.543, 2.345, 13.538], [-10.496, 7.721, 13.531], [-2.031, 8.487, 13.58], [-4.361, 6.172, 13.572], [-8.207, 10.034, 13.535], [3.124, 3.347, 14.607], [0.8, 1.037, 14.624], [-7.705, 11.841, 14.635], [-10.001, 9.549, 14.638], [-6.899, 8.735, 14.662], [-3.851, 7.979, 14.688], [-0.003, 4.142, 14.675], [-6.154, 5.676, 14.686], [-0.764, 7.218, 14.743], [-3.065, 4.869, 14.745], [-9.252, 6.448, 14.719], [-2.332, 1.825, 14.738], [-11.81, 9.038, 15.822], [3.643, 5.132, 15.827], [1.339, 2.812, 15.832], [-6.417, 10.562, 15.846], [-3.336, 9.804, 15.864], [-9.531, 11.337, 15.845], [-8.719, 8.241, 15.862], [-5.649, 7.477, 15.886], [0.532, 5.916, 15.886], [-4.866, 4.376, 15.899], [-1.777, 3.592, 15.894], [-2.578, 6.699, 15.928], [-7.46, 6.943, 18.045], [-4.378, 6.177, 18.048], [-5.13, 9.291, 18.044], [-2.055, 8.524, 18.046], [-3.571, 3.061, 18.033], [-0.439, 2.255, 18.01], [-11.299, 10.791, 18.009], [-1.244, 5.381, 18.034], [1.871, 4.588, 18.009], [-8.966, 13.125, 18.006], [-10.533, 7.714, 18.028], [-8.207, 10.04, 18.029], [-8.743, 8.245, 20.223], [-5.654, 7.474, 20.218], [-6.422, 10.565, 20.23], [-3.336, 9.792, 20.23], [-4.869, 4.364, 20.183], [-1.767, 3.581, 20.162], [1.317, 2.82, 20.171], [-2.551, 6.685, 20.173], [0.552, 5.901, 20.167], [3.636, 5.138, 20.176], [-11.834, 9.015, 20.194], [-9.516, 11.338, 20.188], [-9.266, 6.451, 21.421], [-6.155, 5.662, 21.386], [-6.944, 8.769, 21.417], [-3.842, 7.976, 21.386], [-0.733, 7.186, 21.347], [-2.291, 1.788, 21.351], [0.784, 1.036, 21.362], [-3.05, 4.869, 21.346], [0.028, 4.107, 21.35], [3.102, 3.355, 21.361], [-7.73, 11.875, 21.385], [-10.05, 9.554, 21.382], [-7.451, 6.956, 22.591], [-4.335, 6.154, 22.541], [-5.132, 9.274, 22.599], [-2.017, 8.473, 22.533], [-3.578, 3.074, 22.538], [-0.51, 2.325, 22.548], [-11.354, 10.853, 22.553], [-1.259, 5.393, 22.537], [1.81, 4.644, 22.552], [-9.035, 13.172, 22.556], [-10.578, 7.765, 22.577], [-8.261, 10.084, 22.567], [-8.798, 8.324, 24.674], [-5.575, 7.386, 24.679], [-6.506, 10.633, 24.675], [-3.232, 9.705, 24.684], [-4.837, 4.305, 24.737], [-1.803, 3.605, 24.776], [1.228, 2.892, 24.77], [-2.497, 6.648, 24.736], [0.517, 5.929, 24.78], [3.549, 5.216, 24.771], [-11.954, 9.127, 24.723], [-9.638, 11.441, 24.723]]}, "structure_relaxed_in_r2scan": {"lattice_angstrom": [[4.639, 4.639, 0.0], [-13.917, 9.278, 0.0], [1.572, -3.359, 42.606]], "species": ["Ta", "Ta", "Ta", "Ta", "Ta", "Ta", "Ta", "Ta", "Ta", "Ta", "Ta", "Ta", "C", "C", "C", "C", "C", "C", "C", "C", "C", "C", "C", "C", "Ta", "Ta", "Ta", "Ta", "Ta", "Ta", "Ta", "Ta", "Ta", "Ta", "Ta", "Ta", "Te", "Te", "Te", "Te", "Te", "Te", "Cd", "Cd", "Cd", "Cd", "Cd", "Te", "Te", "Te", "Te", "Te", "Cd", "Cd", "Cd", "Cd", "Cd", "Te", "Te", "Te", "Te", "Te", "Cd", "Cd", "Cd", "Cd", "Cd", "Te", "Te", "Te", "Te", "Te", "Cd", "Cd", "Cd", "Cd", "Cd", "Te", "Te", "Te", "Te", "Te", "Cd", "Cd", "Cd", "Cd", "Cd", "Te", "Te", "Te", "Te", "Te", "Cd", "Cd", "Cd", "Cd", "Cd", "Te", "Te", "Te", "Te", "Te", "Cd", "Cd", "Cd", "Cd", "Te", "Te", "Te", "Te", "Te", "Te", "Ta", "Ta", "Ta", "Ta", "Ta", "Ta", "Ta", "Ta", "Ta", "Ta", "Ta", "Ta", "C", "C", "C", "C", "C", "C", "C", "C", "C", "C", "C", "C", "Ta", "Ta", "Ta", "Ta", "Ta", "Ta", "Ta", "Ta", "Ta", "Ta", "Ta", "Ta", "Al", "Al", "Al", "Al", "Al", "Al", "Al", "Al", "Al", "Al", "Al", "Al", "Ta", "Ta", "Ta", "Ta", "Ta", "Ta", "Ta", "Ta", "Ta", "Ta", "Ta", "Ta", "C", "C", "C", "C", "C", "C", "C", "C", "C", "C", "C", "C", "Ta", "Ta", "Ta", "Ta", "Ta", "Ta", "Ta", "Ta", "Ta", "Ta", "Ta", "Ta", "Al", "Al", "Al", "Al", "Al", "Al", "Al", "Al", "Al", "Al", "Al", "Al"], "cartesian_positions_angstrom": [[-11.334, 7.978, -15.842], [-8.997, 10.3, -15.825], [1.806, 1.823, -15.801], [4.116, 4.153, -15.751], [-5.907, 9.512, -15.705], [-1.323, 2.585, -15.685], [-8.233, 7.174, -15.671], [1.016, 4.93, -15.66], [-4.426, 3.344, -15.604], [-2.856, 8.77, -15.605], [-5.145, 6.452, -15.596], [-2.09, 5.684, -15.57], [-10.798, 9.789, -14.725], [-8.51, 12.136, -14.653], [0.032, 1.27, -14.578], [-5.458, 11.345, -14.557], [2.351, 3.597, -14.552], [-7.747, 9.071, -14.546], [1.559, 6.677, -14.449], [-0.773, 4.347, -14.438], [-3.887, 5.149, -14.396], [-6.977, 5.945, -14.421], [-4.676, 8.281, -14.401], [-1.57, 7.486, -14.366], [-7.259, 10.892, -13.476], [-9.596, 8.545, -13.459], [-12.519, 9.272, -13.451], [0.572, 3.044, -13.453], [-10.276, 11.52, -13.453], [2.927, 5.351, -13.338], [-2.607, 3.83, -13.298], [-6.516, 7.814, -13.312], [-5.725, 4.674, -13.27], [-0.241, 6.118, -13.253], [-4.188, 10.114, -13.254], [-3.368, 6.983, -13.214], [-9.382, 13.089, -11.355], [-10.767, 9.781, -11.256], [1.203, 4.678, -11.242], [-6.315, 9.752, -11.162], [-2.139, 5.508, -11.117], [-2.812, 8.919, -11.083], [-0.914, 2.334, -10.964], [-8.604, 7.419, -10.913], [-5.216, 6.662, -10.838], [-4.351, 3.241, -10.792], [-9.183, 13.812, -8.071], [-0.084, 2.562, -8.211], [0.008, 6.642, -8.272], [-9.148, 7.362, -8.196], [-4.666, 6.311, -8.165], [-9.165, 11.153, -8.08], [-6.78, 11.541, -6.58], [-2.325, 7.048, -6.706], [-6.889, 6.96, -6.614], [2.485, 2.323, -6.484], [-2.496, 2.395, -6.558], [-11.598, 9.278, -4.92], [-2.32, 9.278, -4.92], [-6.959, 9.278, -4.92], [2.32, 4.639, -4.92], [-2.32, 4.639, -4.92], [-4.639, 9.278, -3.28], [0.0, 4.639, -3.28], [-4.639, 4.639, -3.28], [-9.278, 9.278, -3.28], [0.0, 0.0, -3.28], [-9.278, 6.959, -1.64], [0.0, 6.959, -1.64], [-4.639, 6.959, -1.64], [-9.278, 11.598, -1.64], [0.0, 2.32, -1.64], [-2.32, 6.959, 0.0], [2.32, 2.32, 0.0], [-2.32, 2.32, 0.0], [-6.959, 6.959, 0.0], [-6.959, 11.598, 0.0], [-2.32, 9.278, 1.64], [2.32, 4.639, 1.64], [-2.32, 4.639, 1.64], [-6.959, 9.278, 1.64], [-11.598, 9.278, 1.64], [0.0, 4.639, 3.28], [-9.278, 9.278, 3.28], [0.0, 0.0, 3.28], [-4.639, 4.639, 3.28], [-4.639, 9.278, 3.28], [0.0, 6.959, 4.92], [-9.278, 11.598, 4.92], [0.0, 2.32, 4.92], [-4.639, 6.959, 4.92], [-9.278, 6.959, 4.92], [2.313, 2.335, 6.53], [-6.912, 6.781, 6.635], [-6.951, 11.383, 6.511], [-2.352, 2.297, 6.538], [-2.377, 7.314, 6.611], [2.648, 4.618, 8.132], [-6.939, 4.703, 8.421], [-6.548, 9.22, 8.218], [-11.848, 9.181, 8.26], [-2.663, 4.7, 8.247], [-9.168, 9.072, 8.512], [0.004, 4.69, 8.581], [-3.214, 4.931, 11.066], [-11.744, 8.962, 11.125], [-0.979, 7.263, 11.297], [-9.326, 6.52, 11.303], [-9.257, 11.271, 11.34], [-5.56, 7.382, 11.379], [-2.177, 1.745, 11.379], [1.112, 2.979, 11.402], [-3.606, 3.097, 13.424], [-11.322, 10.845, 13.429], [-5.11, 9.299, 13.479], [-7.473, 6.966, 13.473], [-1.321, 5.454, 13.541], [-8.951, 13.122, 13.535], [1.81, 4.692, 13.521], [-0.549, 2.351, 13.539], [-10.463, 7.705, 13.56], [-2.033, 8.473, 13.568], [-4.355, 6.154, 13.561], [-8.214, 10.005, 13.59], [3.118, 3.367, 14.612], [0.785, 1.047, 14.628], [-7.696, 11.829, 14.636], [-10.002, 9.537, 14.659], [-6.893, 8.731, 14.676], [-3.844, 7.977, 14.655], [-0.005, 4.161, 14.66], [-6.16, 5.662, 14.639], [-0.79, 7.199, 14.719], [-3.056, 4.891, 14.728], [-9.241, 6.436, 14.737], [-2.334, 1.83, 14.727], [-11.817, 9.044, 15.822], [3.642, 5.147, 15.851], [1.323, 2.826, 15.812], [-6.417, 10.553, 15.881], [-3.316, 9.793, 15.87], [-9.529, 11.34, 15.841], [-8.714, 8.228, 15.91], [-5.636, 7.461, 15.866], [0.528, 5.934, 15.884], [-4.876, 4.378, 15.878], [-1.787, 3.614, 15.895], [-2.586, 6.706, 15.928], [-7.398, 6.901, 18.054], [-4.35, 6.136, 18.054], [-5.083, 9.227, 18.05], [-2.001, 8.477, 18.055], [-3.576, 3.078, 18.052], [-0.435, 2.275, 18.025], [-11.296, 10.799, 18.017], [-1.242, 5.38, 18.049], [1.862, 4.584, 18.028], [-8.967, 13.118, 18.018], [-10.541, 7.72, 18.037], [-8.201, 10.035, 18.034], [-8.745, 8.253, 20.183], [-5.64, 7.468, 20.206], [-6.424, 10.574, 20.19], [-3.319, 9.785, 20.208], [-4.87, 4.374, 20.203], [-1.778, 3.6, 20.187], [1.301, 2.841, 20.188], [-2.553, 6.688, 20.192], [0.54, 5.923, 20.186], [3.622, 5.163, 20.181], [-11.852, 9.035, 20.183], [-9.531, 11.357, 20.177], [-9.261, 6.448, 21.389], [-6.153, 5.658, 21.402], [-6.938, 8.764, 21.386], [-3.835, 7.971, 21.4], [-0.736, 7.188, 21.39], [-2.294, 1.794, 21.389], [0.781, 1.034, 21.388], [-3.051, 4.872, 21.398], [0.026, 4.114, 21.391], [3.105, 3.361, 21.383], [-7.723, 11.871, 21.371], [-10.045, 9.546, 21.371], [-7.449, 6.949, 22.575], [-4.338, 6.146, 22.59], [-5.127, 9.268, 22.579], [-2.016, 8.468, 22.579], [-3.569, 3.06, 22.603], [-0.495, 2.308, 22.601], [-11.334, 10.835, 22.58], [-1.243, 5.381, 22.603], [1.829, 4.631, 22.605], [-9.016, 13.148, 22.59], [-10.563, 7.748, 22.571], [-8.241, 10.067, 22.554], [-8.772, 8.326, 24.675], [-5.635, 7.464, 24.69], [-6.491, 10.606, 24.676], [-3.285, 9.753, 24.696], [-4.878, 4.359, 24.756], [-1.817, 3.633, 24.787], [1.238, 2.882, 24.772], [-2.549, 6.702, 24.746], [0.514, 5.953, 24.801], [3.568, 5.212, 24.786], [-11.903, 9.092, 24.726], [-9.587, 11.386, 24.723]]}}], "notes_on_the_results": {"notes": ["in cell 1 the two interfaces together are rich in the semiconductor's anions, as the search could choose among a face's endings and add atoms; a real contact with fewer to draw on could have another barrier", "the search could add or remove atoms at the chemical potentials given, as if from a reservoir, and the interface energy includes what that gained; had the two crystals been their only source, with pure elements left over, the same cells would give 1.61 J/m², or less if those elements reacted in turn", "the calculated gap is 0.2 to 0.4 eV narrower than the measured one"]}, "run_times": ["structure search with the learned potential PET-MAD (208 atoms): 1,398 s on 16 vCPUs (AMD EPYC).", "r²SCAN relaxation in our DFT code (208 atoms): 341 s on 60 vCPUs (AMD EPYC).", "r²SCAN single point in our DFT code (208 atoms): 469 s on 60 vCPUs (AMD EPYC)."]}